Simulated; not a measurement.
{"formula": "NbV3O8", "space_group": "Cm", "property": "infrared spectrum", "method": {"name": "r²SCAN+U (U = 1 eV on V), from the harmonic vibrations at Γ and the Born charges, with those charges from Berry phases, and with the electronic permittivity in HSE06", "program": "dft", "known_error": "In our tests of r²SCAN on 200 measured infrared and Raman lines of 41 crystals, half of the frequencies were within 1.6% and nine in ten within 7%, soft ones worst, but no intensity was compared with a measurement; none of those tests was on a magnet."}, "notes": ["In our tests HSE06's electronic permittivity was 5% below the measured one in MnO, and 7 to 25% below PBEsol+U's in four oxides.", "By symmetry, the optical modes are 22A′ + 11A″, seen in both Raman and infrared spectra.", "Only a few kinds of bond are examined in naming a mode's motion, so it may also stretch others.", "The magnetic order has less symmetry than the atoms, and the modes are averaged over its domains, so any splitting that it causes is left out.", "The lines are at their harmonic, transverse frequencies. Stability away from Γ wasn't calculated. Intensities are areas, averaged over directions and for a mole of the formula as it's written. A relative one has the largest as 100. Brackets give the direction of the field that is absorbed. Only the main shares of the kinetic energy are given.", "The remaining notes are on the crystal's structure and ground state.", "In our tests on oxides, the gap in r²SCAN with a U missed measured ones by 0.5 eV on average, and was about as often too wide as too narrow.", "r²SCAN+U can choose the wrong magnetic order, or give one to a crystal that really has none."], "values": {"infrared_active_lines": 33, "strongest_line_cm-1": 441, "its_intensity_km_per_mol": 3035, "total_intensity_km_per_mol": 16220, "highest_polar_longitudinal_frequency_cm-1": 957, "lines": [{"frequency_cm-1": 123, "symmetry": "A″ (∥ b)", "relative_intensity": 2, "raman_active": true, "kinetic_energy": "V 42%, Nb 40%, O 18%"}, {"frequency_cm-1": 131, "symmetry": "A′ (⊥ b)", "relative_intensity": 0, "raman_active": true, "kinetic_energy": "V 48%, O 27%, Nb 25%"}, {"frequency_cm-1": 154, "symmetry": "A′ (⊥ b)", "relative_intensity": 0, "raman_active": true, "kinetic_energy": "O 52%, V 38%"}, {"frequency_cm-1": 173, "symmetry": "A″ (∥ b)", "relative_intensity": 4, "raman_active": true, "kinetic_energy": "V 48%, O 37%, Nb 16%"}, {"frequency_cm-1": 185, "symmetry": "A″ (∥ b)", "relative_intensity": 0, "raman_active": true, "kinetic_energy": "O 59%, V 32%"}, {"frequency_cm-1": 195, "symmetry": "A′ (⊥ b)", "relative_intensity": 1, "raman_active": true, "kinetic_energy": "O 46%, V 29%, Nb 25%"}, {"frequency_cm-1": 226, "symmetry": "A″ (∥ b)", "relative_intensity": 4, "raman_active": true, "kinetic_energy": "V 55%, O 43%"}, {"frequency_cm-1": 237, "symmetry": "A′ (⊥ b)", "relative_intensity": 2, "raman_active": true, "kinetic_energy": "O 67%, V 31%"}, {"frequency_cm-1": 253, "symmetry": "A′ (⊥ b)", "relative_intensity": 1, "raman_active": true, "kinetic_energy": "O 85%"}, {"frequency_cm-1": 265, "symmetry": "A″ (∥ b)", "relative_intensity": 0, "raman_active": true, "kinetic_energy": "O 90%"}, {"frequency_cm-1": 289, "symmetry": "A′ (⊥ b)", "relative_intensity": 1, "raman_active": true, "kinetic_energy": "O 61%, V 33%"}, {"frequency_cm-1": 293, "symmetry": "A″ (∥ b)", "relative_intensity": 19, "raman_active": true, "kinetic_energy": "O 75%, V 22%"}, {"frequency_cm-1": 313, "symmetry": "A′ (⊥ b)", "relative_intensity": 6, "raman_active": true, "kinetic_energy": "O 71%, V 28%"}, {"frequency_cm-1": 315, "symmetry": "A′ (⊥ b)", "relative_intensity": 25, "raman_active": true, "kinetic_energy": "O 64%, V 33%"}, {"frequency_cm-1": 328, "symmetry": "A″ (∥ b)", "relative_intensity": 8, "raman_active": true, "kinetic_energy": "O 80%, V 20%"}, {"frequency_cm-1": 345, "symmetry": "A′ (⊥ b)", "relative_intensity": 1, "raman_active": true, "kinetic_energy": "O 50%, V 38%"}, {"frequency_cm-1": 365, "symmetry": "A′ (⊥ b)", "relative_intensity": 11, "raman_active": true, "kinetic_energy": "O 51%, V 36%"}, {"frequency_cm-1": 381, "symmetry": "A′ (⊥ b)", "relative_intensity": 15, "raman_active": true, "kinetic_energy": "O 51%, V 43%"}, {"frequency_cm-1": 392, "symmetry": "A′ (⊥ b)", "relative_intensity": 4, "raman_active": true, "kinetic_energy": "O 92%"}, {"frequency_cm-1": 405, "symmetry": "A′ (⊥ b)", "relative_intensity": 52, "raman_active": true, "kinetic_energy": "O 81%"}, {"frequency_cm-1": 427, "symmetry": "A′ (⊥ b)", "relative_intensity": 35, "raman_active": true, "kinetic_energy": "O 80%, V 18%"}, {"frequency_cm-1": 433, "symmetry": "A′ (⊥ b)", "relative_intensity": 10, "raman_active": true, "kinetic_energy": "O 50%, V 30%, Nb 20%"}, {"frequency_cm-1": 441, "symmetry": "A″ (∥ b)", "relative_intensity": 100, "raman_active": true, "kinetic_energy": "O 81%, V 18%", "motion": "stretches V–O"}, {"frequency_cm-1": 483, "symmetry": "A′ (⊥ b)", "relative_intensity": 2, "raman_active": true, "kinetic_energy": "O 78%"}, {"frequency_cm-1": 495, "symmetry": "A″ (∥ b)", "relative_intensity": 58, "raman_active": true, "kinetic_energy": "O 88%", "motion": "stretches V–O"}, {"frequency_cm-1": 543, "symmetry": "A′ (⊥ b)", "relative_intensity": 41, "raman_active": true, "kinetic_energy": "O 94%"}, {"frequency_cm-1": 548, "symmetry": "A′ (⊥ b)", "relative_intensity": 15, "raman_active": true, "kinetic_energy": "O 84%, V 15%", "motion": "stretches V–O"}, {"frequency_cm-1": 582, "symmetry": "A″ (∥ b)", "relative_intensity": 0, "raman_active": true, "kinetic_energy": "O 97%", "motion": "stretches V–O"}, {"frequency_cm-1": 679, "symmetry": "A′ (⊥ b)", "relative_intensity": 18, "raman_active": true, "kinetic_energy": "O 83%, V 16%", "motion": "stretches V–O"}, {"frequency_cm-1": 684, "symmetry": "A″ (∥ b)", "relative_intensity": 11, "raman_active": true, "kinetic_energy": "O 97%"}, {"frequency_cm-1": 734, "symmetry": "A′ (⊥ b)", "relative_intensity": 36, "raman_active": true, "kinetic_energy": "O 92%", "motion": "stretches V–O"}, {"frequency_cm-1": 872, "symmetry": "A′ (⊥ b)", "relative_intensity": 41, "raman_active": true, "kinetic_energy": "O 95%", "motion": "stretches V–O"}, {"frequency_cm-1": 899, "symmetry": "A′ (⊥ b)", "relative_intensity": 9, "raman_active": true, "kinetic_energy": "O 77%, V 23%", "motion": "stretches V–O"}]}, "structure": {"cell": {"a": 12.191, "b": 3.794, "c": 6.59, "beta": 106.45}, "sites": [["Nb", "2a", 0, 0, 0], ["V", "2a", 0.0998, 0, 0.5808], ["V", "2a", 0.2956, 0, 0.9725], ["V", "2a", 0.3963, 0, 0.5445], ["O", "2a", 0.0635, 0, 0.2816], ["O", "2a", 0.1352, 0, 0.9068], ["O", "2a", 0.2497, 0, 0.6453], ["O", "2a", 0.3332, 0, 0.2889], ["O", "2a", 0.4617, 0, 0.9357], ["O", "2a", 0.5569, 0, 0.5713], ["O", "2a", 0.8342, 0, 0.9837], ["O", "2a", 0.9371, 0, 0.6283]], "relaxed_in": "r²SCAN+U (U = 1 eV on V)", "starting_structure": "a calculated one from the Materials Project"}, "ground_state": {"method": "r²SCAN+U", "program": "dft", "energy_above_hull_meV_per_atom": 30, "magnetic_order": "antiferromagnetic"}, "notes_on_the_results": {"notes": ["The Born charges, as means over directions and each element's atoms, are 6.58 for Nb, 4.15 for V and −2.38 for O. A line's dipole needn't follow from the mean Born charges, since their principal values run from 2.41 to 5.50 for V and from −5.48 to −0.72 for O."]}, "run_times": {"this_property": ["r²SCAN+U finite-difference Γ-point phonons with their ground state (24 atoms, 80 k-points, spin-polarised): 1.8 h on 16 vCPUs (AMD EPYC).", "r²SCAN+U single point with Berry-phase polarisation, 73 runs (24 atoms, 180 k-points, spin-polarised): 3.3 to 8.4 min each on 16 vCPUs, summing to 5.8 h.", "HSE06 single point (24 atoms, 36 k-points, spin-polarised): 10 min on 16 vCPUs (AMD EPYC).", "HSE06 DFPT permittivity and Born charges with their ground state (24 atoms, 36 k-points, spin-polarised): 79 min on 32 vCPUs (AMD EPYC).", "Together these used 167 vCPU-hours."]}}